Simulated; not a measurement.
{"title": "Selective deposition: the packing of a layer of BuNH₂ [butylamine] on methylated amorphous SiO₂ (a model of SiOCH), with 2.8 Si–CH₃ and 1.4 OH per nm²", "series": [{"series": "Selective deposition: a layer of BuNH₂ [butylamine] on each surface", "what_changes": "the surface"}, {"series": "Selective deposition: a layer of each inhibitor on methylated amorphous SiO₂ (a model of SiOCH), with 2.8 Si–CH₃ and 1.4 OH per nm²", "what_changes": "the inhibitor"}], "layer": "a layer of C₄H₁₀N from BuNH₂, held by N–Si bonds, in place of some of the face's OH", "equation": "BuNH₂ + OH* → C₄H₁₀N* + H₂O", "notation": "A star marks what is bound to the surface.", "method": {"slab": "The slab was cut from a glass that the learned potential PET-MAD-S 1.6 quenched from the melt, and that r²SCAN+rVV10 relaxed to zero stress. Its lower part is held, and the cut bonds there are capped with H or OH. That potential chose which silanols to condense, and CH₃ then took the place of four of the six OH that were left. One OH lies in the open, and the other is sheltered, on a Si that also bears a CH₃. r²SCAN+rVV10 relaxed that, and found none of a learned potential's annealed forms lower. For this record DFT relaxed all but the 34 held atoms of the slab's 109 (Si₂₉C₄H₂₀O₅₆), in a periodic cell of 12.05 by 12.04 Å at 91° (1.45 nm²) that is 32.5 Å high.", "dft": "Plane-wave PAW DFT, with a cutoff of 540 eV (around which the plane waves fade out), the Γ point alone, Gaussian smearing of 0.01 eV and a dipole correction. Each gas is one molecule in a box, at the same cutoff. Structures were converged on r²SCAN+rVV10's own forces, nearly always to 0.04 eV/Å, and to 0.1 unless a doubt says otherwise, by our optimiser, in which a learned potential only chooses the next point. Each energy is then a single point with a search for lower electronic states, magnetic ones included. The values in HSE06-D3(BJ), optB88-vdW, rev-vdW-DF2 and ωB97M-V are such single points on r²SCAN+rVV10's structures, and not those methods' own minima or saddles.", "form": "Its form is the product of a first reaction on the clean face: condensation of its N–H with the face's O–H group.", "search": "Molecules were added one at a time, from 189 starts in all, which the potential PET-MAD (PET-MAD-S 1.6, learned from r²SCAN without spin), with D3(BJ) added, relaxed and ranked. In that search each took the lowest site that was left, and the earlier ones kept theirs, though DFT may have preferred other sites at each coverage. The best were also annealed from 450 K with a second learned potential. At each listed coverage DFT took a few steps from the best few of each search, and relaxed the lowest. A lower packing may exist.", "lower_forms": "In r²SCAN+rVV10, a start from the face's shape under a tert-butyl inhibitor found the cell with 2 molecules 0.17 eV lower. DFT relaxed each such form, in which molecules or protons have moved, and perhaps some of the face's own atoms and bonds. The energies below are the lowest forms', but the structures, their other properties and the run times are the first search's."}, "known_errors": ["This method's transition states missed our check against measurements: r²SCAN+rVV10 put 18 of 19, mostly of small molecules on silicon and metals, lower against the gas than experiments do, and was off by 0.38 eV on average (76% of their mean size, or 3.7 decades in a rate at 250 °C), and rev-vdW-DF2 by 0.30 eV (59%). A second check judged r²SCAN+rVV10's mean errors by pass marks that we fixed beforehand. Its measurements are mostly of small molecules, and its desorptions mostly of weakly bound ones, near 200 K. The 55 free-energy barriers to desorption from metals were 22% off, mostly too high, which passes, but is no better than guessing one value for all (rev-vdW-DF2 was 30% off, mostly too low, and misses). Without Au and Ag r²SCAN+rVV10's error is 32%, which would miss. The 31 on bare oxides and graphite were 18% off, which passes (rev-vdW-DF2 was 29% off, and misses). The 20 prefactors of desorption were 1.5 decades off, mostly too high, which only just passes, but is no better than guessing one value for all. The 16 free-energy barriers to a first reaction on metals were 26% off, mostly too low, which misses (rev-vdW-DF2 was 26% off, mostly too low, and misses). The 14 free-energy barriers to a layer's decomposition on metals were 51% off, mostly too high, which misses, and is no better than guessing one value for all (rev-vdW-DF2 was 50% off, and misses). The worst was four times too high, in a perfect layer that left its fragments no free site, and 3 more layers gave no value. The 10 chances that a precursor reacts at a collision were 4.2 decades off, too high in 8, which misses, and is no better than guessing one value for all (rev-vdW-DF2 was 4.0 decades off, too high in 8, and misses). About half of those references are our estimates from the dose that saturates a face, whereas the calculation is for its best site. The 12 chances that H₂ or CH₄ reacts at a collision with a metal were 1.6 decades off, too high in 12, which passes (rev-vdW-DF2 was 1.0 decades off, too high in 10, and passes). The 43 full layers' densities were 27% off, which misses. On metals the outcome was right for 42 of 43 molecules that react on heating, and 18 of 27 that leave whole, which misses. Another 5 of its slowest cases hadn't ended. No rate was checked for a precursor of Mo, Ru or Hf, on a native oxide, or for any precursor on a layer.", "Of 30 random early layers that were searched again, twice as hard and from another seed, 28 (nine on conductors) were compared in r²SCAN+rVV10, as the other two had since been given another form. The full layer's count changed in 10 (36%), by one molecule in seven and by two in three, so its density is rough. At the same coverage the mean energy of adding moved by 0.05 eV on average (4% of its mean size), either way. The first molecule's moved by over 0.1 eV in five, and by 0.69 eV (32%) at most.", "This is one patch of 1.5 nm² of one glass, whose sites differ from each other and from other patches'. It has strained small rings, and hollows about 5 Å deep. Its methyls are all on top, where a real low-k film also has them inside, and often pores.", "Every molecule takes one form, that of the first on the clean face, and counts only if it lies about as close to the face as that. Later reactions, such as further bonds to the face or cross-links, are left out, as are the barriers to adding each molecule. The cell holds a whole number of molecules, so the density comes in steps of 0.69 per nm². A real layer has disorder and gaps that so small a cell can't show.", "Energies are electronic ones, extrapolated to no smearing, with no zero-point, thermal or entropy terms and no spin–orbit coupling. They hold for this slab and coverage, and the slab's size wasn't varied for this case.", "These are calculated steps on ideal slabs, and no forecast of whether or where a film grows, even where the methods agree. A rule that we built on such steps called 22 of 50 published cases of selective deposition rightly (44%), where always saying “no selectivity” gets 25.", "The SiOCH slab may not be in its lowest form. "], "doubts": ["Some of these results are doubtful; see the notes after them."], "coverages": {"about": "An energy of adding is the equation's, for each molecule that was added since the row before, and is negative where that is favourable. Heights are those of each molecule's top atom above the clean face's four highest heavy atoms. The hidden share and the widest opening (a circle's diameter) are of the molecules' van der Waals spheres, seen from straight above. The spacing is the mean distance to the nearest molecule's foot. Charges are Bader's, for each molecule's largest fragment. All but the energies are r²SCAN+rVV10's.", "in_order": [{"molecules": 0, "per_nm2": 0.0, "protons_on_the_face": {"O–H": 2}, "dipole_e_Å": -0.13, "levels_from_the_vacuum_eV": {"highest_filled": -7.73, "lowest_empty": -1.43}}, {"molecules": 1, "per_nm2": 0.7, "is": "the full layer", "bonds_to_the_face": {"N–Si": {"for_each_molecule": 1.0, "mean_Å": 1.68}}, "heights_Å": [0.9], "spacing_Å": 12.0, "hidden_share": 0.22, "widest_opening_Å": 9.0, "charge_e": -0.77, "protons_on_the_face": {"O–H": 1}, "dipole_e_Å": 0.01, "levels_from_the_vacuum_eV": {"highest_filled": -5.89, "lowest_empty": -1.2}}, {"molecules": 2, "per_nm2": 1.4, "is": "one more than the full layer", "bonds_to_the_face": {"N–Si": {"for_each_molecule": 1.0, "mean_Å": 1.71}}, "heights_Å": [3.1, 4.8], "spacing_Å": 4.3, "hidden_share": 0.35, "widest_opening_Å": 6.9, "charge_e": -0.78, "dipole_e_Å": 0.29, "levels_from_the_vacuum_eV": {"highest_filled": -5.7, "lowest_empty": -0.91}}]}, "full_layer": {"criterion": "By our own criterion the layer is full once further molecules would each gain over 0.6 eV less than the first, on average. That includes 0.1 eV, as its first molecule lies deeper than in the separate calculation on the clean face. The rest is the least limit that we use.", "molecules": 1, "per_nm2": 0.7, "count_by_each_method_among_the_listed_coverages": {"r²SCAN+rVV10": 1, "rev-vdW-DF2": 1, "optB88-vdW": 1, "HSE06-D3(BJ)": 1, "ωB97M-V": 1}}, "values": [{"quantity": "the energy of adding the first molecule", "eV": {"r²SCAN+rVV10": 0.1, "rev-vdW-DF2": 0.07, "optB88-vdW": -0.1, "HSE06-D3(BJ)": -0.03, "ωB97M-V": -0.01}, "agreement": "The slab's 5 methods with dispersion disagree on the sign, and span 0.20 eV, or 200% of r²SCAN+rVV10's value."}], "structure": {"about": "The full layer as r²SCAN+rVV10 relaxed it, in Å, without the hydrogens on carbon. The vacuum lies along +z.", "cell_in_the_plane": [[12.05, 0.0], [-0.18, 12.04]], "molecules": ["C 15.55 3.22 15.60; C 14.90 1.87 15.89; C 13.38 1.98 15.88; C 12.65 0.65 16.04; N 11.19 0.78 15.97; H 10.81 1.36 16.71"], "atoms_of_the_face_that_they_are_bonded_to": "Si 10.32 0.67 14.54"}, "notes_on_the_results": {"doubts": ["By r²SCAN+rVV10 this form wouldn't be taken up in 100 s at 100 Pa and then stay for a second, between 100 and 300 °C, so the layer may not form.", "The layer that we call full hides 22% of the face, not counting the face's own groups, and has an opening 9.0 Å wide. Molecules in another form might fill that."]}, "run_times": ["search for a layer's packing with the learned potential PET-MAD and D3(BJ), 3 runs (124 to 154 atoms): 2 to 729 s each on 32 vCPUs (AMD EPYC).", "r²SCAN+rVV10 relaxation, with the learned potential PET-MAD choosing the steps, 2 runs (109 atoms): 19 to 63 s each on 16 vCPUs (AMD EPYC).", "r²SCAN+rVV10 single point, with a search for lower electronic states, 4 runs (109 to 135 atoms): 48 to 120 s each on 16 vCPUs (AMD EPYC, Intel Xeon).", "anneals by molecular dynamics, and relaxations with a learned potential, and not DFT, 2 runs (122 to 135 atoms): 140 to 168 s each on one shared H100.", "r²SCAN+rVV10 start of a relaxation, with the learned potential PET-MAD choosing the steps, 10 runs (122 to 135 atoms): 31 to 133 s each on 16 vCPUs (AMD EPYC, Intel Xeon).", "r²SCAN+rVV10 relaxation of a molecule in the DFT code, with the learned potential PET-MAD choosing the steps, 2 runs (3 to 16 atoms): 20 to 34 s each on 8 vCPUs (Intel Xeon).", "r²SCAN+rVV10 single point of a molecule in the DFT code, with a search for lower electronic states, 2 runs (3 to 16 atoms): 23 to 69 s each on 8 vCPUs (Intel Xeon).", "rev-vdW-DF2 single point, with a search for lower electronic states, 4 runs (109 to 135 atoms): 34 to 61 s each on 16 vCPUs (AMD EPYC).", "optB88-vdW single point, with a search for lower electronic states, 4 runs (109 to 135 atoms): 40 to 74 s each on 16 vCPUs (AMD EPYC).", "HSE06-D3(BJ) single point, with a search for lower electronic states, 4 runs (109 to 135 atoms): 12 to 20 s each on one H200.", "ωB97M-V single point, with a search for lower electronic states, 4 runs (109 to 135 atoms): 25 to 33 s each on one H200.", "rev-vdW-DF2 single point of a molecule in the DFT code, with a search for lower electronic states, 2 runs (3 to 16 atoms): 18 to 37 s each on 8 vCPUs (Intel Xeon).", "optB88-vdW single point of a molecule in the DFT code, with a search for lower electronic states, 2 runs (3 to 16 atoms): 19 to 35 s each on 8 vCPUs (Intel Xeon).", "HSE06-D3(BJ) single point of a molecule in the DFT code, with a search for lower electronic states, 2 runs (3 to 16 atoms): 15 to 39 s each on 8 vCPUs (Intel Xeon).", "ωB97M-V single point of a molecule in the DFT code, with a search for lower electronic states, 2 runs (3 to 16 atoms): 55 to 114 s each on 8 vCPUs (Intel Xeon)."]}